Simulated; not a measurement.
{"formula": "ZrP2S6", "space_group": "Fdd2", "property": "refractive index and optical absorption", "method": {"name": "r²SCAN+rVV10 by independent particles, moved to HSE06's gap, without excitons, local fields, phonons or spin–orbit coupling", "program": "dft", "known_error": "In our tests on 54 crystals with direct gaps over 1.2 eV, it missed the refractive index measured below the gap by 3% on average, while Abbe numbers were about a quarter too high, and absorption near the edge was often only half the measured."}, "notes": ["The onsets share the error of HSE06's gap. In our tests on 150 semiconductors to which it gave 1 to 4 eV, HSE06 missed the measured gap by 0.3 eV on average, and was up to about 1 eV too narrow in ionic ones.", "Coordinates of k are in the reciprocal axes of the conventional cell.", "The remaining notes are on the crystal's structure and ground state.", "The gap in r²SCAN+rVV10 is typically 20 to 30% too narrow, by our tests."], "caution": "The crystal's structure or ground state is in some doubt; see the notes after the results.", "values": {"refractive_index_at_long_wavelengths": 2.33, "electronic_permittivity": 5.41, "refractive_index_at_589_nm": 2.49, "refractive_index_at_589_nm_by_polarisation": {"along a": 2.36, "along b": 2.47, "along c": 2.64}, "birefringence_at_long_wavelengths": 0.214, "birefringence_at_589_nm": 0.283, "abbe_number": 8.9, "onset_of_direct_absorption_at_1_per_μm_eV": 3.04, "onset_above_band_gap_eV": 0.04, "onset_of_direct_absorption_at_10_per_μm_eV": 3.1, "direct_absorption_at_589_nm_per_μm": 0, "efficiency_of_an_ideal_solar_cell_0.5_μm_thick_by_direct_absorption_percent": 4.1}, "structure": {"cell": {"a": 7.651, "b": 11.427, "c": 21.806}, "sites": [["Zr", "8a", 0, 0, 0], ["P", "16b", 0.1116, 0.062, 0.1613], ["S", "16b", 0.0148, 0.2229, 0.9844], ["S", "16b", 0.006, 0.224, 0.1696], ["S", "16b", 0.0116, 0.2762, 0.3316]], "relaxed_in": "r²SCAN+rVV10", "starting_structure": "a guess, made by putting other elements into another crystal's structure, and relaxing or resizing it with learned potentials"}, "ground_state": {"method": "r²SCAN+rVV10", "program": "dft", "energy_above_hull_meV_per_atom": 16, "magnetic_order": "none"}, "notes_on_the_results": {"notes": ["Every transition is moved up by 0.65 eV, which makes the least direct gap 3.04 eV, as in HSE06. The band gap in HSE06 is 3.00 eV, and without phonons nothing is absorbed between the two.", "The transition across r²SCAN+rVV10's least direct gap, at a point near k = (0.52, 0, 0), is weak: its Kane energy 2|p|²/m is 0.75 eV, as a mean over polarisations (0.24 along a, 0.00 along b and 2.0 along c). The first transition at that point whose mean Kane energy is 1 eV or more lies 0.76 eV higher. But absorption is strong just above that gap, so the transition across the least direct gap doesn't describe the edge.", "The polarisations' onsets lie close together: their spread, from where one reaches 1 per μm to where all do, is 0.01 eV.", "Up to 10 eV, the mean ε₂, smoothed, has peaks of 6.2 at 3.8 eV, 5.7 at 5.8 eV, 6.9 at 7.6 eV and 6.2 at 9.3 eV.", "Sunlight (AM1.5G) offers 1.9 mA/cm² above the band gap of 3.00 eV, of which a film 500 nm thick on a mirror, with no reflection at its front, absorbs 1.6. With only the radiative loss of a perfect absorber with that gap, a film's efficiency would be 4.1%.", "The remaining notes are on the crystal's structure and ground state.", "The crystal lies 16 meV per atom above another structure of this formula, one from the Materials Project in space group P4_2/m."]}, "run_times": {"this_property": ["HSE06 single point with band energies (18 atoms, 24 k-points, bands at 4 k-points): 49 s on 16 vCPUs (AMD EPYC).", "r²SCAN+rVV10 single point with independent-particle optics, 2 runs (18 atoms, 48 k-points): 67 s (1 k-point for the optics, 43 empty bands) and 9.2 min (96 empty bands) on 4 vCPUs (AMD EPYC).", "Together these used 55 vCPU-minutes."]}}